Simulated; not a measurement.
{"formula": "BiNbO4", "space_group": "C2", "property": "relaxed structure and formation energy", "method": {"name": "r²SCAN", "program": "dft", "known_error": "On oxides and halides in our tests, it missed measured formation enthalpies by 0.07 eV per atom and volumes by 1% on average. Its competing phases and elements may have used any of our builds. Put on one zero, their energies agreed within 0.13 meV per atom in nine of ten, but about one magnetic run in fifty ended in another state."}, "notes": ["A learned potential took the relaxation's first steps, and DFT finished it. No distortion of lower symmetry was looked for, except any that an order of spins or orbitals brings, so the crystal may be unstable against one.", "The values with spin–orbit coupling rest on a further run, with no atom moved. All the others leave it out. In our tests on four compounds of Pb, formation energies lay 0.12 eV per atom below measured enthalpies on average without the coupling, and 0.03 below with it.", "The hull is built from a list of measured and predicted phases of these elements, in the same method. Most of those were relaxed by a learned potential and then loosely by DFT, which in a few left the potential's cell as it was.", "In our tests the cohesive energies of 22 transition metals missed by 0.4 eV per atom on average, and a compound carries its elements' errors in proportion.", "Without spin–orbit coupling, which lowers free atoms of Tl, Pb, Bi and Po, the cohesive energy is too high.", "A label such as O1 counts that element's sites, in the structure's order.", "The formation energy is relative to rhombohedral Bi, bcc Nb and O₂ molecules.", "With spin–orbit coupling a gap in r²SCAN is usually too narrow, so it needn't be nearer the real one than the gap without."], "structure": {"cell": {"a": 6.081, "b": 5.625, "c": 5.816, "beta": 111.22}, "sites": [["Bi", "2a", 0, 0, 0], ["Nb", "2b", 0, 0.3713, 0.5], ["O", "4c", 0.1348, 0.2892, 0.8487], ["O", "4c", 0.2472, 0.0778, 0.4513]], "relaxed_in": "r²SCAN", "before_relaxation": {"source": "a calculated one from the Alexandria database", "space_group": "C2", "cell": {"a": 6.095, "b": 5.857, "c": 5.971, "beta": 112.98}, "sites": [["Bi", "2a", 0, 0, 0], ["Nb", "2b", 0, 0.3552, 0.5], ["O", "4c", 0.1454, 0.2777, 0.8503], ["O", "4c", 0.2441, 0.0578, 0.4507]]}}, "values": {"formation_energy_eV_per_atom": -2.199, "energy_above_hull_meV_per_atom": 105, "cohesive_energy_eV_per_atom": 5.55, "band_gap_eV": 2.91, "gap_is_direct": false, "least_direct_gap_eV": 3.59, "density_g_per_cm3": 6.55, "volume_Å3_per_atom": 15.46, "magnetic_order": "none", "formation_energy_with_spin_orbit_eV_per_atom": -2.117, "band_gap_with_spin_orbit_eV": 2.76, "least_direct_gap_with_spin_orbit_eV": 3.16, "dimensions_of_bonding": 3, "is_polar": true, "nearest_neighbours_Å": {"Nb–O": 1.86, "Bi–O": 2.15}, "neighbours": {"Bi": "6 O (2 at 2.15, 2 at 2.39 and 2 at 2.55 Å)", "Nb": "6 O (2 at 1.86, 2 at 1.95 and 2 at 2.32 Å) [NbO₆ octahedron, uneven bonds, angles 76 to 109°]", "O1": "1 Nb at 1.95 Å and 2 Bi at 2.15 and 2.39 Å", "O2": "2 Nb at 1.86 and 2.32 Å and 1 Bi at 2.55 Å"}, "shortest_distances_of_other_pairs_Å": {"Bi–Nb": 3.44}, "lowest_mixture_of_other_formulas": [{"formula": "Bi4Nb2O11", "space_group": "P-1", "share_of_atoms": 0.708, "formation_energy_eV_per_atom": -2.01, "structure_is_by_analogy": true}, {"formula": "Nb2O5", "space_group": "C2/c", "share_of_atoms": 0.292, "formation_energy_eV_per_atom": -2.889, "structure_is_from": "the Materials Project"}], "energy_above_that_mixture_meV_per_atom": 67}, "measured": ["Measured on BiNbO4 (phase not stated): band gap 3.5 eV.", "Measured on BiNbO4 (P-1): band gap 3.36 eV (powder, diffuse reflectance).", "Measured on BiNbO4 (phase not stated): density 7.297 g/cm³ (from XRD lattice parameters).", "Measured on NbBiO4 (P-1): optical gap 3.36 eV (at an unstated temperature, by diffuse reflectance, on a polycrystal).", "Measured on NbBiO4 (P-1): volume 13.55 Å³/atom (diffraction)."], "notes_on_the_results": {"notes": ["Through its 6 O, Bi shares edges with 4 Nb, and corners with 4 Bi (Bi–O–Bi 132°). Through its 6 O, Nb shares edges with 4 Bi, and corners with 4 Nb (Nb–O–Nb 164°).", "The crystal lies 105 meV per atom above another structure of this formula, a measured one (COD 1532718) in space group Pnna. That structure has a formation energy of −2.304 eV per atom and 14.0 Å³ per atom, and is listed with 24 atoms in its primitive cell. On its own mesh of k-points, that structure's gap is 3.5 eV in r²SCAN.", "No moments survive from a start with parallel spins.", "The band gap is indirect, from the zone-boundary point k = (1, 0, −0.5) to the zone-boundary point k = (0, 0, 0.5). The least direct gap lies at a point near k = (0, 0.07, 0.5). Here k is in the reciprocal axes of the conventional cell.", "Without spin–orbit coupling, a wide gap in r²SCAN of an oxide of Bi is typically within about 10% of the measured edge of absorption."]}, "run_times": {"relaxation_and_ground_state": ["The learned potential PET-MAD, first guess at the structure, which DFT may not use (6 atoms): 16 s on 4 vCPUs (AMD EPYC).", "r²SCAN single point, 3 runs (6 atoms): from 8 s (75 k-points) to 15 s (484 k-points) on 4 vCPUs (AMD EPYC), summing to 36 s.", "r²SCAN relaxation (6 atoms, 96 k-points, 7 steps): 14 s on 4 vCPUs (AMD EPYC).", "r²SCAN single point with band energies, 2 runs (6 atoms, 96 k-points): 8 s (bands at 10 k-points) and 14 s (bands at 173 k-points) on 4 vCPUs (AMD EPYC).", "r²SCAN+SOC single point with band energies (6 atoms, 75 k-points, bands at 12 k-points): 14 s on 4 vCPUs (AMD EPYC).", "r²SCAN+SOC single point with band energies (6 atoms, 75 k-points, with a search for the band edges over many further k-points): 10 s on 16 vCPUs (Intel Xeon).", "Together these used 9.5 vCPU-minutes."]}}